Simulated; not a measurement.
{"series": "The Σ11 (995)/(-3 -3 13)[1-10] asymmetric tilt boundary in fcc crystals", "what_changes": "the crystal", "about": "These values are gathered from the members' own records, and the series may have further members that aren't given here. A pair of members is compared in the methods that have both. The methods disagree on it if two put it in opposite orders, each by more than any stated margin, and it's otherwise too close to tell if one is within that margin. Signs are counted likewise. A percentage is null where the mean size is within the margin. Agreement between methods doesn't show that they're right.", "quantities": [{"quantity": "the boundary's energy, in J/m²", "methods_and_checks": ["DFT at 0 K in the DFT code, on the lowest form that a search with potentials found, but for any that was set aside. r²SCAN relaxed it, and PBEsol and RPBE are single points, scaled to their own bulk volumes. The parted faces keep the boundary's repeat, with no larger reconstruction, and may keep part of the boundary. This sort missed its lab check, of clean boundaries in metals. The median of three of our higher-energy boundaries stood for a polycrystal. The energies were measured hot, and ours are at 0 K. Works of separation are unchecked."], "members": [{"member": "Al", "note": "A lower candidate was set aside, since its grains had distorted to their middles or its relaxation hadn't ended.", "r²SCAN": 0.513, "PBEsol": 0.435, "RPBE": 0.384}, {"member": "Cu", "note": "With all its atoms free, the cleaved cell's thin grains or its second boundary changed, and r²SCAN's work of separation was 2.85 J/m². So the half of it around that boundary was held, which can leave the work a few per cent high. The grains are distorted even in their middles (an atom's neighbours lie up to 0.26 Å from their places), so the two boundaries interact. ", "r²SCAN": 0.689, "PBEsol": 0.712, "RPBE": 0.559}, {"member": "Ir", "r²SCAN": 1.356, "PBEsol": 1.459, "RPBE": 1.236}, {"member": "Rh", "note": "Few or none of the search's random starts led straight to this form, so a lower one may well exist. With all its atoms free, the cleaved cell's thin grains or its second boundary changed, and r²SCAN's work of separation was 4.13 J/m². So the half of it around that boundary was held, which can leave the work a few per cent high. The grains are distorted even in their middles (an atom's neighbours lie up to 0.16 Å from their places), so the two boundaries interact. ", "r²SCAN": 1.104, "PBEsol": 1.219, "RPBE": 0.995}], "agreement": {"margin": 0.02, "all methods": {"on_each_member's_sign": {"agree": 4, "disagree": 0}, "on_each_pair's_order": {"agree": 6, "disagree": 0}}, "PBEsol against r²SCAN": {"on_each_member's_sign": {"agree": 4, "disagree": 0}, "on_each_pair's_order": {"agree": 6, "disagree": 0}, "mean_difference": 0.0407, "mean_absolute_difference_as_percent_of_the_mean_size": 8.7, "mean_absolute_difference_in_changes_between_members_as_percent_of_their_mean_size": 22.4}, "RPBE against r²SCAN": {"on_each_member's_sign": {"agree": 4, "disagree": 0}, "on_each_pair's_order": {"agree": 6, "disagree": 0}, "mean_difference": -0.122, "mean_absolute_difference_as_percent_of_the_mean_size": 13.3, "mean_absolute_difference_in_changes_between_members_as_percent_of_their_mean_size": 2.4}}}, {"quantity": "the work of separation, in J/m²", "methods_and_checks": ["DFT at 0 K in the DFT code, on the lowest form that a search with potentials found, but for any that was set aside. r²SCAN relaxed it, and PBEsol and RPBE are single points, scaled to their own bulk volumes. The parted faces keep the boundary's repeat, with no larger reconstruction, and may keep part of the boundary. This sort missed its lab check, of clean boundaries in metals. The median of three of our higher-energy boundaries stood for a polycrystal. The energies were measured hot, and ours are at 0 K. Works of separation are unchecked."], "members": [{"member": "Al", "note": "A lower candidate was set aside, since its grains had distorted to their middles or its relaxation hadn't ended.", "r²SCAN": 1.67, "PBEsol": 1.83, "RPBE": 1.38}, {"member": "Cu", "note": "With all its atoms free, the cleaved cell's thin grains or its second boundary changed, and r²SCAN's work of separation was 2.85 J/m². So the half of it around that boundary was held, which can leave the work a few per cent high. The grains are distorted even in their middles (an atom's neighbours lie up to 0.26 Å from their places), so the two boundaries interact. ", "r²SCAN": 3.0, "PBEsol": 3.16, "RPBE": 2.11}, {"member": "Ir", "r²SCAN": 4.74, "PBEsol": 5.04, "RPBE": 3.86}, {"member": "Rh", "note": "Few or none of the search's random starts led straight to this form, so a lower one may well exist. With all its atoms free, the cleaved cell's thin grains or its second boundary changed, and r²SCAN's work of separation was 4.13 J/m². So the half of it around that boundary was held, which can leave the work a few per cent high. The grains are distorted even in their middles (an atom's neighbours lie up to 0.16 Å from their places), so the two boundaries interact. ", "r²SCAN": 4.16, "PBEsol": 4.49, "RPBE": 3.28}], "agreement": {"margin": 0.04, "all methods": {"on_each_member's_sign": {"agree": 4, "disagree": 0}, "on_each_pair's_order": {"agree": 6, "disagree": 0}}, "PBEsol against r²SCAN": {"on_each_member's_sign": {"agree": 4, "disagree": 0}, "on_each_pair's_order": {"agree": 6, "disagree": 0}, "mean_difference": 0.238, "mean_absolute_difference_as_percent_of_the_mean_size": 7.0, "mean_absolute_difference_in_changes_between_members_as_percent_of_their_mean_size": 6.3}, "RPBE against r²SCAN": {"on_each_member's_sign": {"agree": 4, "disagree": 0}, "on_each_pair's_order": {"agree": 6, "disagree": 0}, "mean_difference": -0.735, "mean_absolute_difference_as_percent_of_the_mean_size": 21.7, "mean_absolute_difference_in_changes_between_members_as_percent_of_their_mean_size": 17.4}}}, {"quantity": "the excess volume, in Å³/Å²", "methods_and_checks": ["DFT at 0 K in the DFT code, on the lowest form that a search with potentials found, but for any that was set aside. r²SCAN relaxed it, and PBEsol and RPBE are single points, scaled to their own bulk volumes. The parted faces keep the boundary's repeat, with no larger reconstruction, and may keep part of the boundary. This sort missed its lab check, of clean boundaries in metals. The median of three of our higher-energy boundaries stood for a polycrystal. The energies were measured hot, and ours are at 0 K. Works of separation are unchecked."], "members": [{"member": "Al", "note": "A lower candidate was set aside, since its grains had distorted to their middles or its relaxation hadn't ended.", "r²SCAN": 0.33}, {"member": "Cu", "note": "With all its atoms free, the cleaved cell's thin grains or its second boundary changed, and r²SCAN's work of separation was 2.85 J/m². So the half of it around that boundary was held, which can leave the work a few per cent high. The grains are distorted even in their middles (an atom's neighbours lie up to 0.26 Å from their places), so the two boundaries interact. ", "r²SCAN": 0.11}, {"member": "Ir", "r²SCAN": 0.24}, {"member": "Rh", "note": "Few or none of the search's random starts led straight to this form, so a lower one may well exist. With all its atoms free, the cleaved cell's thin grains or its second boundary changed, and r²SCAN's work of separation was 4.13 J/m². So the half of it around that boundary was held, which can leave the work a few per cent high. The grains are distorted even in their middles (an atom's neighbours lie up to 0.16 Å from their places), so the two boundaries interact. ", "r²SCAN": 0.21}]}]}